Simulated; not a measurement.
{"formula": "V4CrMn5", "space_group": "P4/mmm", "property": "optical response and colour of a metal", "method": {"name": "r²SCAN", "program": "dft", "known_error": "In our tests on 21 metals, its reflectance near 633 nm missed the measured one by 4 percentage points in the median, but by 19 to 28 in copper, TiN and AuAl₂, and in an earlier test by 38 in VN."}, "notes": ["The spectrum is that of independent particles, without local fields or spin–orbit coupling. The free electrons' damping isn't calculated, but taken as 0.1 eV. The transitions between bands are smeared by 0.1 eV, and their lifetimes, which would smooth peaks and dips, are left out.", "A reflectance is a flat surface's at normal incidence, and the colour is that of its mirror reflection in daylight. They and ε are means over polarisations. The film is free-standing and has that mean ε, and the sunlight is AM1.5G. The sphere is far smaller than the wavelength, and a value for a range is a mean over photon energy. The dip is the lowest clear local minimum from 390 to 750 nm, and its place is only rough.", "These are the figures of the magnetic order that is given, and can change much with that order. The plasma energy and colour can be far off if the moments are false.", "The lowest plasmon is taken as the first energy at which ε₁ rises through zero with an ε₂ under 2, or under 5 if that zero is sharp. The strongest peak of energy loss can lie far higher. Over 8 eV ε₁ often grazes zero, so the plasmon can be many eV wide, and another zero could have counted. Its energy hasn't been tested against measurement.", "The remaining notes are on the crystal's structure and ground state.", "r²SCAN puts the magnetic metals Cr, Fe and Co too low in energy beside many of their compounds, so one that has been made can seem unstable, most of all where that element is among its competing phases.", "r²SCAN can give a metal moments that are too large, or that the real one lacks, and can choose the wrong order.", "r²SCAN's large moments on V or Mn made several metals' volumes over 5% too large in our tests."], "structure": {"cell": {"a": 2.994, "c": 15.082}, "sites": [["V", "2g", 0, 0, 0.2011], ["V", "2g", 0, 0, 0.4007], ["Cr", "1a", 0, 0, 0], ["Mn", "1d", 0.5, 0.5, 0.5], ["Mn", "2h", 0.5, 0.5, 0.1033], ["Mn", "2h", 0.5, 0.5, 0.3014]], "relaxed_in": "r²SCAN", "starting_structure": "a calculated one from the Open Quantum Materials Database"}, "values": {"unscreened_plasma_energy_of_free_electrons_eV": 4.33, "polarisation_of_plasmon_and_onset": "none, as they are those of the mean ε", "lowest_plasmon_eV": 15.47, "interband_onset_eV": null, "reflectance_percent": {"450 nm": 45, "550 nm": 45, "633 nm": 50, "650 nm": 51}, "permittivity_at_633_nm": {"ε1": 3.1, "ε2": 18}, "dip_in_reflectance": {"wavelength_nm": 470, "reflectance_percent": 45}, "interband_ε2": {"0.5 eV": 40, "0.75 eV": 19, "1 eV": 13, "1.25 eV": 16, "1.5 eV": 23, "2 eV": 17, "3 eV": 22, "5 eV": 9.6}, "colour_CIELAB": {"L*": 74, "a*": 3, "b*": 0, "C*": 3}, "sunlight_absorbed_by_an_opaque_piece_percent": 47, "daylight_through_a_10_nm_film_percent": 27, "width_of_hyperbolic_range_eV": 0.0, "absorption_of_a_small_sphere_in_water_um2_per_um3": {"400 to 700 nm": 11, "700 to 1350 nm": 5.8}, "mean_interband_ε2_from_800_to_2500_nm": 20}, "ground_state": {"method": "r²SCAN", "program": "dft", "energy_above_hull_meV_per_atom": 6, "magnetic_order": "ferrimagnetic"}, "notes_on_the_results": {"notes": ["The free electrons' plasma energy is 4.33 eV (4.3 across c and 4.4 along c). The mean ε₁ first rises through zero at 1.06 eV, but with an ε₂ of 15 that is too damped to count as a plasmon. The lowest zero that is sharp, or has little loss, is the plasmon at 15.47 eV.", "Up to 8 eV, the mean ε₂ of the transitions between bands has local peaks of 25 at 1.6 eV, 22 at 3.2 eV and 4.9 at 7.4 eV. It is already over 1 at 0.3 eV, the lowest energy that is looked at, so no onset is given. A clear window, in which it stays under 1 just above the plasmon, is looked for only where the plasmon lies under 5 eV.", "Between 0.5 and 5 eV, a small sphere of it in water absorbs with its most prominent peak at 1.04 eV, where its cross-section for each volume is 7.2 μm² per μm³ and ε is −1.9 + 13i for the polarisation that absorbs most. By 5 eV that cross-section has risen further, to 46. The sphere's plasmon needs ε₁ near −3.5 and a small ε₂.", "From 3.54 eV to 3.67 eV, ε₁ is negative for one polarisation and positive for another. But to count as hyperbolic it has to be larger in size than ε₂ in both, and no such range is 0.05 eV wide. Within that stretch it comes nearest at 3.60 eV, where ε is −0.96 + 21i across c and 1.0 + 21i along c."]}, "run_times": {"this_property": ["r²SCAN single point with independent-particle optics (10 atoms, 676 k-points, 338-point k-mesh for the optics, 169 bands, k·p interpolation between the k-points, spin-polarised): 70 s on 16 vCPUs (AMD EPYC)."]}}